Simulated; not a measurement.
{"formula": "BeGeAs2", "space_group": "I-42d", "property": "lattice thermal conductivity", "of": {"temperature_K": 600}, "method": {"name": "the phonons' Boltzmann equation with three-phonon, four-phonon and isotope scattering, and wave-like tunnelling between branches, on forces from r²SCAN", "program": "The DFT code, phono3py 4.13 and FourPhonon 1.3, with our own scripts for the force constants", "known_error": "In our test of r²SCAN near 300 K on 44 crystals that are bonded in three dimensions, it lay typically 13% above single crystals' measured values and 50% above polycrystals', and one in ten was off by a factor of 2."}, "notes": ["The crystal is taken as perfectly ordered, and any mixing of its elements on one kind of site, as in a solid solution, would usually lower the conductivity, and greatly if their masses differ widely.", "The conductivity is a mean over directions, for the perfect lattice as it is at 0 K, whether or not that survives to this temperature.", "The force constants were fitted to the forces in 140 randomly displaced supercells, with Born charges found by perturbation theory with r²SCAN.", "The strongest bonds set the cubic forces' share, which says little of a loosely held atom.", "The carriers' medians are weighted by the heat that each mode carries, and that of the free path needn't be the product of the other two. These medians follow whichever modes still carry the heat, so more scattering can raise them.", "Branches are counted from the lowest at each wavevector.", "The phonons' mesh has 1,210 wavevectors, and a listed mode's share of the heat is that of all its equivalent wavevectors together. The modes nearest Γ also stand for the longer waves that the mesh misses, so their shares, and those of the lowest frequencies, depend on the mesh.", "Tunnelling between branches is in the conductivity, and is left out of the shares of the heat and of the medians.", "The grains' walls are taken to scatter every phonon. The values by axis within one grain have the bulk crystal's tunnelling.", "Wavevectors q are in the reciprocal axes of the conventional cell."], "values": {"conductivity_W_per_m_K": 20, "conductivity_by_axis_W_per_m_K": {"a": 21, "b": 21, "c": 20}, "isotopically_pure_conductivity_W_per_m_K": 21, "conductivity_in_100_nm_grains_W_per_m_K": 8.6, "conductivity_by_axis_within_one_100_nm_grain_W_per_m_K": {"a": 8.9, "b": 8.9, "c": 8.0}, "frequency_below_which_heat_is_carried_in_100_nm_grains_cm-1": {"50%": 86, "90%": 166}, "percent_of_heat_by_the_lowest_three_branches_in_100_nm_grains": 59, "lattice_thermal_diffusivity_mm2_per_s": 10, "isochoric_heat_capacity_MJ_per_m3_K": 2.01, "heat_carriers": {"median_free_path_nm": 140, "median_speed_km_per_s": 2.9, "median_lifetime_ps": 48, "percent_of_heat_capacity_that_carries_half_the_heat": 0.83}, "frequency_below_which_heat_is_carried_cm-1": {"50%": 57, "90%": 132}, "percent_of_heat_by_frequency_cm-1": {"0 to 40": 32, "40 to 60": 23, "60 to 80": 14, "80 to 100": 12, "100 to 120": 6, "120 to 140": 4, "140 to 160": 3, "160 to 180": 2, "over 180": 3}, "percent_of_heat_by_branch": {"1": 34, "2": 18, "3": 28, "4": 3, "5": 3, "6": 3, "7 to 24": 11}, "modes_that_carry_the_most_heat": [{"branch": 1, "at": "q = (1/11, 0, 1/5)", "equivalent_wavevectors": 8, "frequency_cm-1": 24, "speed_km_per_s": 2.9, "lifetime_ps": 670, "percent_of_heat": 7.5}, {"branch": 3, "at": "q = (1/11, 0, 0)", "equivalent_wavevectors": 4, "frequency_cm-1": 29, "speed_km_per_s": 5.2, "lifetime_ps": 360, "percent_of_heat": 7.1}, {"branch": 1, "at": "q = (1/11, 1/11, 0)", "equivalent_wavevectors": 4, "frequency_cm-1": 23, "speed_km_per_s": 2.8, "lifetime_ps": 750, "percent_of_heat": 3.9}, {"branch": 3, "at": "q = (0, 0, 1/5)", "equivalent_wavevectors": 2, "frequency_cm-1": 32, "speed_km_per_s": 5.2, "lifetime_ps": 330, "percent_of_heat": 3.8}, {"branch": 3, "at": "q = (1/11, 0, 1/5)", "equivalent_wavevectors": 8, "frequency_cm-1": 47, "speed_km_per_s": 5.3, "lifetime_ps": 64, "percent_of_heat": 2.5}, {"branch": 1, "at": "q = (2/11, 1/11, 0)", "equivalent_wavevectors": 8, "frequency_cm-1": 39, "speed_km_per_s": 3.2, "lifetime_ps": 190, "percent_of_heat": 2.1}, {"branch": 3, "at": "q = (1/11, 1/11, 0)", "equivalent_wavevectors": 4, "frequency_cm-1": 45, "speed_km_per_s": 5.4, "lifetime_ps": 110, "percent_of_heat": 2.1}, {"branch": 2, "at": "q = (1/11, 1/11, 1/5)", "equivalent_wavevectors": 8, "frequency_cm-1": 31, "speed_km_per_s": 2.9, "lifetime_ps": 160, "percent_of_heat": 1.7}], "heat_capacity_weighted_anharmonic_linewidth_percent_of_frequency": 0.71, "cubic_forces_at_classical_thermal_displacements_percent_of_harmonic": 21, "four_phonon_percent_of_heat_carrying_phonons_scattering": 13, "tunnelling_percent_of_conductivity": 1}, "structure": {"cell": {"a": 5.4, "c": 10.849}, "sites": [["Be", "4a", 0, 0, 0], ["Ge", "4b", 0, 0, 0.5], ["As", "8d", 0.2217, 0.25, 0.125]], "relaxed_in": "r²SCAN", "starting_structure": "a calculated one from the Materials Project"}, "ground_state": {"method": "r²SCAN", "program": "dft", "energy_above_hull_meV_per_atom": 0, "magnetic_order": "none"}, "notes_on_the_results": {"notes": ["The conductivity would be 21% higher without four-phonon scattering, and 1% lower in the relaxation-time approximation.", "Our own correction for the longest sound waves, which phono3py's mesh samples poorly, gives 13% of the conductivity.", "By the fitted force constants, the lowest optical mode at Γ is 105 cm⁻¹, moving the atoms mostly perpendicular to c, with 58% of its kinetic energy on As and 40% on Ge; and the lowest mode of the waves that double the cell, at q = (1/2, 1/2, 0), is 78 cm⁻¹, with 58% of its kinetic energy on As and 40% on Ge.", "A separate calculation of its harmonic spectrum, by frozen waves, found no imaginary mode at its own wavevectors.", "The remaining notes are on the crystal's structure and ground state.", "At its size, the gap in r²SCAN is typically 20 to 40% too narrow, by our tests, and can be under half the real one."]}, "run_times": {"this_property": ["Drawing of randomly displaced supercells: 1 s on 4 vCPUs (Intel Xeon).", "r²SCAN single point, 70 runs: from 8 s (40 atoms, 9 k-points) to 19 s (40 atoms, 24 k-points) on 16 vCPUs (AMD EPYC), summing to 13 min.", "r²SCAN single point, 74 runs: from 12 s (24 atoms, 9 k-points) to 33 s (32 atoms, 12 k-points) on 4 vCPUs (AMD EPYC), summing to 26 min.", "r²SCAN DFPT permittivity and Born charges with their ground state (8 atoms, 147 k-points, 8×8×8 k-mesh for the density and further k-points of its own for the field's response): 44 s on 16 vCPUs (AMD EPYC).", "phono3py and FourPhonon, phonon Boltzmann transport with three-phonon scattering and randomly sampled four-phonon processes, after a fit of force constants to given forces (8 atoms, 1,210 three-phonon q-points): 3.0 min on 16 vCPUs (AMD EPYC).", "Together these used 6.2 vCPU-hours."]}}